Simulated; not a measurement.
{"formula": "Y2Cu4Ga3Sn", "space_group": "P-4m2", "property": "plasma frequency and Fermi velocity", "method": {"name": "r²SCAN", "program": "The DFT code and BoltzTraP2 26.3.1", "known_error": "In our tests on 28 metals, its plasma frequencies missed the measured ones by 13% in the median and were mostly too high, most of all in the magnets Fe and FeSn, at 1.7 and 2.6 times the measured."}, "notes": ["BoltzTraP2 interpolated the bands from 1887 irreducible k-points. The sums over the Fermi surface are at 300 K, without spin–orbit coupling. The plasma frequency is Drude's, unscreened. All electrons are taken to have one mean free path λ, which isn't calculated. Correlations that make electrons heavier are left out."], "values": {"plasma_frequency_eV": 5.49, "rms_fermi_velocity_1e5_m_per_s": 7.09, "resistivity_times_mean_free_path_1e-16_ohm_m2": 12.1, "lowest_plasma_frequency_eV": 4.71, "highest_plasma_frequency_eV": 5.84, "resistivity_times_mean_free_path_along_best_axis_1e-16_ohm_m2": 10.7, "resistivity_times_mean_free_path_along_worst_axis_1e-16_ohm_m2": 16.6}, "structure": {"cell": {"a": 4.152, "c": 10.205}, "sites": [["Y", "2g", 0, 0.5, 0.2343], ["Cu", "1a", 0, 0, 0], ["Cu", "1b", 0.5, 0.5, 0], ["Cu", "2g", 0, 0.5, 0.6466], ["Ga", "1c", 0.5, 0.5, 0.5], ["Ga", "2g", 0, 0.5, 0.8771], ["Sn", "1d", 0, 0, 0.5]], "relaxed_in": "r²SCAN", "starting_structure": "a calculated one from the Alexandria database"}, "ground_state": {"method": "r²SCAN", "program": "dft", "energy_above_hull_meV_per_atom": 44, "magnetic_order": "none"}, "notes_on_the_results": {"notes": ["The plasma frequency is 5.84 eV in the ab plane and 4.71 along c, with a root mean square of 5.49. On their own k-mesh, these sums have 0.40 states per eV and atom at the Fermi level.", "The resistivity times λ is 10.7 × 10⁻¹⁶ Ω m² in the ab plane and 16.6 along c, with a harmonic mean of 12.1."]}, "run_times": {"this_property": ["r²SCAN single point with band energies (10 atoms, 256 k-points, bands at 50 k-points): 24 s on 4 vCPUs (AMD EPYC).", "r²SCAN single point with band energies, 9 runs (10 atoms, 256 k-points): from 11 s (bands at 126 k-points) to 37 s (bands at 944 k-points) on 16 vCPUs, summing to 3.5 min.", "BoltzTraP2, band interpolation and Boltzmann transport, 5 runs (10 atoms, 6 bands): from 7 s (50 irreducible k-points) to 26 s (1,887 irreducible k-points) on 4 vCPUs (AMD EPYC), summing to 60 s.", "Together these used 61 vCPU-minutes."]}}